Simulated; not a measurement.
{"formula": "Y6As2P3Te", "space_group": "C2/m", "property": "optical response and colour of a metal", "method": {"name": "r²SCAN", "program": "dft", "known_error": "In our tests on 21 metals, its reflectance near 633 nm missed the measured one by 4 percentage points in the median, but by 19 to 28 in copper, TiN and AuAl₂, and in an earlier test by 38 in VN."}, "notes": ["The spectrum is that of independent particles, without local fields or spin–orbit coupling. The free electrons' damping isn't calculated, but taken as 0.1 eV. The transitions between bands are smeared by 0.1 eV, and their lifetimes, which would smooth peaks and dips, are left out.", "A reflectance is a flat surface's at normal incidence, and the colour is that of its mirror reflection in daylight. They and ε are means over polarisations. The film is free-standing and has that mean ε, and the sunlight is AM1.5G. The sphere is far smaller than the wavelength, and a value for a range is a mean over photon energy.", "The lowest plasmon is taken as the first energy at which ε₁ rises through zero with an ε₂ under 2, or under 5 if that zero is sharp. The strongest peak of energy loss can lie far higher."], "structure": {"cell": {"a": 17.909, "b": 4.094, "c": 8.242, "beta": 103.46}, "sites": [["Y", "4i", 0.1667, 0, 0.0863], ["Y", "4i", 0.1753, 0, 0.5848], ["Y", "4i", 0.4989, 0, 0.7724], ["As", "4i", 0.3337, 0, 0.1674], ["P", "2a", 0, 0, 0], ["P", "4i", 0.3353, 0, 0.6671], ["Te", "2c", 0, 0, 0.5]], "relaxed_in": "r²SCAN", "starting_structure": "a calculated one from the Alexandria database"}, "values": {"unscreened_plasma_energy_of_free_electrons_eV": 3.21, "least_unscreened_plasma_energy_over_polarisations_eV": 3.0, "polarisation_of_plasmon_and_onset": "in the direction in which the crystal conducts best", "lowest_plasmon_eV": 0.98, "interband_onset_eV": 1.35, "width_of_clear_window_above_plasmon_eV": 0.37, "reflectance_percent": {"450 nm": 35, "550 nm": 35, "633 nm": 34, "650 nm": 34}, "permittivity_at_633_nm": {"ε1": 10, "ε2": 7.7}, "interband_ε2": {"0.5 eV": 1.7, "0.75 eV": 0.46, "1 eV": 0.27, "1.25 eV": 0.37, "1.5 eV": 2.3, "2 eV": 7.7, "3 eV": 9.2, "5 eV": 9.2}, "colour_CIELAB": {"L*": 65, "a*": -1, "b*": 0, "C*": 1}, "sunlight_absorbed_by_an_opaque_piece_percent": 65, "daylight_through_a_10_nm_film_percent": 42, "width_of_hyperbolic_range_eV": 0.0, "absorption_of_a_small_sphere_in_water_um2_per_um3": {"400 to 700 nm": 10, "700 to 1350 nm": 3.4}, "mean_interband_ε2_from_800_to_2500_nm": 0.73}, "ground_state": {"method": "r²SCAN", "program": "dft", "energy_above_hull_meV_per_atom": 13, "magnetic_order": "none"}, "notes_on_the_results": {"notes": ["The free electrons' plasma energy is 3.21 eV (3.4 along b, 3.2 at 47° from c and 3.0 at 33° from a). The plasmon is given for light polarised in the direction in which the crystal conducts best. With the transitions between bands, the lowest plasmon lies at 0.98 eV, where that polarisation's ε₁ rises through zero and ε₂, with the free electrons' part, is 1.4.", "Up to 8 eV, the mean ε₂ of the transitions between bands has a local peak of 9.8 at 4.4 eV. For light polarised in the direction in which the crystal conducts best, the ε₂ of the transitions between bands first reaches 1 at 1.35 eV. It stays under 1 from the plasmon up to 1.35 eV, which is a clear window of 0.37 eV.", "Between 0.5 and 5 eV, a small sphere of it in water absorbs with its most prominent peak at 0.86 eV, where its cross-section for each volume is 41 μm² per μm³ and ε is −3.3 + 1.9i for the polarisation that absorbs most. The sphere's plasmon needs ε₁ near −3.5 and a small ε₂.", "From 5.94 eV to 6.03 eV, ε₁ is negative for one polarisation and positive for another. But to count as hyperbolic it has to be larger in size than ε₂ in both, and no such range is 0.05 eV wide. Within that stretch it comes nearest at 6.00 eV, where ε is −0.14 + 8.5i at 15° from a and 0.18 + 8.8i along b."]}, "run_times": {"this_property": ["r²SCAN single point with independent-particle optics (12 atoms, 240 k-points, 120-point k-mesh for the optics, 177 bands, k·p interpolation between the k-points): 62 s on 16 vCPUs (AMD EPYC)."]}}